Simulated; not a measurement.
{"formula": "Ca6Sb2AsP", "space_group": "P2_1/c", "property": "point defect", "of": {"defect": "C on Sb's site"}, "method": {"name": "DD-RSH-CAM supercell at one k-point, with the atoms held where r²SCAN+rVV10 left them after a search in PBEsol, and corrected for its size", "program": "Our DFT code for the hybrid's energies, with VASP 6.6.1 for the search and the defect's orbitals, our DFT code for the band gap and the permittivities, and pydefect 0.10.1 for the correction", "known_error": "Four deep acceptors' levels were 0.4 to 1.2 eV deeper than measured. Those checks against measurement, and any on this hybrid's levels in the notes, took its energies from VASP, and weren't repeated with our DFT code's, which are used here."}, "notes": ["Charges from +3 to −1 were calculated, in a supercell of 60 atoms whose images lie 10.8 Å apart. There, at one mean-value k-point, away from Γ, VASP relaxed 20 defect structures with PBEsol, and then, with r²SCAN+rVV10, the best at each charge that the defect held. A relaxation stops, often at its first step in the second functional, once it is predicted to gain under 4 meV more in the first or 8 meV in the second, and that gain is counted. One that runs out of steps may have up to 50 meV left. The size correction (after Kumagai and Oba) uses a static permittivity of 16 to 28 by axis.", "The remaining notes are on the crystal's structure and ground state.", "The gap in r²SCAN+rVV10 is typically 20 to 30% too narrow, by our tests."], "caution": "Some of these results are doubtful; see the notes after them.", "values": {"host_band_gap_eV": 1.88, "stable_charges": null, "transition_levels": [{"charges": "+3/+2", "above_valence_band_eV": 0.31, "below_conduction_band_eV": 1.57}, {"charges": "+2/0", "above_valence_band_eV": null, "below_conduction_band_eV": null}, {"charges": "0/-1", "above_valence_band_eV": 1.15, "below_conduction_band_eV": 0.73}]}, "structure": {"cell": {"a": 7.446, "b": 7.862, "c": 12.933, "beta": 125.13}, "sites": [["Ca", "4e", 0.1357, 0.1926, 0.4413], ["Ca", "4e", 0.251, 0.6976, 0.4402], ["Ca", "4e", 0.3712, 0.0525, 0.2526], ["Sb", "4e", 0.2296, 0.0696, 0.7498], ["As", "2a", 0, 0, 0], ["P", "2d", 0.5, 0, 0.5]], "relaxed_in": "r²SCAN+rVV10", "starting_structure": "a calculated one from the Alexandria database"}, "ground_state": {"method": "r²SCAN+rVV10", "program": "our DFT code", "energy_above_hull_meV_per_atom": 13, "magnetic_order": "none"}, "notes_on_the_results": {"notes": ["VASP then ran DD-RSH-CAM on five of the defect's structures and on the perfect cell, with the atoms held. Those are the states that were stable in r²SCAN or might become so, and the hybrid hasn't tested any other charge. The valence-band top is the perfect cell's highest level, moved by r²SCAN's step from its k-point to the true top, and the gap of 1.9 eV is DD-RSH-CAM's by our DFT code. These values leave out spin–orbit coupling, which narrows the ground state's gap by 0.07 eV. DD-RSH-CAM's share of exact exchange falls from 100% at short range to 13% at long range, which is the inverse of the crystal's electronic permittivity, and is half way between at 0.4 Å. Our DFT code then ran each of VASP's DD-RSH-CAM supercells again, with its own PAW files, starting from VASP's spins, and sought no other spin. The hybrid's energies and forces, the potentials for its size corrections and the perfect cell's levels are all our DFT code's. VASP's runs give only the shapes and heights of the defect's orbitals, which decide whether a state counts, and the atoms' shares of the spin.", "At a charge of +1 it was run only without spin, between two states that have spin. So a lower state there may have been missed, and the level that skips it isn't settled.", "As the Fermi level rises through the gap, the defect's charge seems to go from +3 to +2, then 0, then −1. (+3/+2) lies 0.31 eV above the valence-band top and 1.57 eV below the conduction-band bottom. (+2/0) isn't settled, and came out 0.75 eV above the valence-band top and 1.13 eV below the conduction-band bottom. It takes more than one electron at once, but there the charge +1 lies 0.09 eV higher, so near that a negative U isn't shown. (0/−1) lies 1.15 eV above the valence-band top and 0.73 eV below the conduction-band bottom.", "Counting from the valence-band top, the study from r²SCAN+rVV10's energies, in HSE06's gap of 1.7 eV, has (+3/+2) at 0.14 eV; (+2/0) at 0.53 eV; (0/−1) at 0.93 eV. That puts (+3/+2) 1.55 eV, (+2/0) 1.17 eV and (0/−1) 0.76 eV below HSE06's conduction-band bottom.", "At a charge of −1, it has 6 Ca at 2.56 to 2.78 Å, where Sb had 8 Ca at 3.14 to 3.77 Å (of which 2 Ca are now 4.52 to 4.65 Å away), and lies 0.7 Å off the site, and 3 Ca atoms have moved 0.6 to 0.8 Å towards the defect's site. At a charge of 0, with one unpaired electron and 81% of the atoms' spin on one C, it has 5 Ca at 2.36 to 3.92 Å, where Sb had 8 Ca at 3.14 to 3.77 Å (of which 3 Ca are now 4.06 to 4.42 Å away), and lies 0.6 Å off the site, and one Ca atom has moved 0.9 Å towards the defect's site. At a charge of +2, with one unpaired electron and 70% of the atoms' spin on one C, it has 1 As at 1.98 Å and 3 Ca at 2.45 to 2.51 Å, where Sb had 8 Ca at 3.14 to 3.77 Å (of which 5 Ca are now 4.31 to 6.79 Å away), and lies 2.9 Å off the site, and one Ca atom has moved 0.9 Å off its site. At a charge of +3, with two unpaired electrons and 64% of the atoms' spin on one C, it has 1 As at 1.90 Å and 4 Ca at 2.54 to 2.96 Å, where Sb had 8 Ca at 3.14 to 3.77 Å (of which 4 Ca are now 4.89 to 6.28 Å away), and lies 2.6 Å off the site, and 3 Ca atoms have moved 0.7 to 0.9 Å off their sites.", "At a charge of +3 and +1 at least one starting structure didn't settle, or rearranged the whole cell, and is left out.", "Each charge's spin was chosen at a k-point that splits degenerate levels, and in PBEsol unless another came close there, so a higher one may be the true one. At a charge of +2 and +3 it has moved so far that it is really an interstitial beside a vacancy. Only the nearest neighbours are listed, so longer bonds may be left out."]}, "run_times": {"this_property": ["Our DFT code, r²SCAN DFPT permittivity and Born charges with their ground state (20 atoms, 36 k-points, further k-points of its own for the field's response): 88 s on 16 vCPUs (AMD EPYC).", "Our DFT code, RPA@r²SCAN dielectric matrix at one q-point with its ground state (20 atoms, 2 k-points, 2,583 empty bands, 100 eV screening cutoff): 2.4 min on 16 vCPUs (AMD EPYC).", "Our DFT code, DD-RSH-CAM single point (20 atoms, 24 k-points): 9.6 min on 32 vCPUs (Intel Xeon).", "Our DFT code, r²SCAN single point (20 atoms, 18 k-points): 20 s on 4 vCPUs (AMD EPYC).", "Our DFT code, r²SCAN single point (20 atoms, 72 k-points): 15 s on 16 vCPUs (AMD EPYC).", "Our DFT code, r²SCAN single point with band energies (20 atoms, 18 k-points, bands at 53 k-points): 15 s on 16 vCPUs (AMD EPYC).", "Our DFT code, r²SCAN single point with band energies (20 atoms, 18 k-points, bands at 5 k-points): 20 s on 4 vCPUs (AMD EPYC).", "Our DFT code, HSE06 single point (20 atoms, 24 k-points): 3.8 min on 32 vCPUs (AMD EPYC).", "Our DFT code, r²SCAN single point with band energies (20 atoms, 36 k-points, bands at 4 k-points): 11 s on 16 vCPUs (AMD EPYC).", "Our DFT code, r²SCAN DFPT Γ-point phonons, permittivity and Born charges with their ground state (20 atoms, 36 k-points, further k-points of its own for the field's response): 3.1 min on 16 vCPUs (Intel Xeon).", "pydefect, finite-size charge corrections, 25 runs: 2 to 4 s each on 4 vCPUs (AMD EPYC), summing to 60 s.", "pydefect, finite-size charge corrections, 4 runs: 2 to 3 s each on 16 vCPUs (AMD EPYC), summing to 11 s.", "Our DFT code, DD-RSH-CAM single point of a supercell, 6 runs (60 atoms, 1 k-point): from 67 s to 6.9 min (spin-polarised) on 16 vCPUs (Intel Xeon), summing to 27 min.", "Its runs, timed or not, include those on the perfect crystal, and the semilocal search for the defect's structures."]}}